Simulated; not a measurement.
{"formula": "LiInGa2F8", "space_group": "P-3", "property": "effective masses", "method": {"name": "r²SCAN without spin–orbit coupling or phonons, as the bare bands' conductivity masses, averaged over each edge's carriers at 300 K", "program": "The DFT code and BoltzTraP2 26.3.1", "known_error": "We have no test on bands as narrow as its holes', whose masses depend strongly on the functional, and whose real carriers often hop as small polarons, while in our tests the electrons' masses of 12 semiconductors were 8% off HSE06's."}, "notes": ["A carrier's mass is the harmonic mean over directions.", "The distance to the next band is the least at one k-point, among the states within 0.1 eV of the edge.", "Coordinates of k are in the reciprocal axes of the conventional cell.", "The remaining notes are on the crystal's structure and ground state.", "The gap of a halide in r²SCAN is typically 25 to 35% too narrow, by our tests."], "structure": {"cell": {"a": 5.188, "c": 7.573}, "sites": [["Li", "1a", 0, 0, 0], ["In", "1b", 0, 0, 0.5], ["Ga", "2d", "1/3", "2/3", 0.2125], ["F", "2d", "1/3", "2/3", 0.4494], ["F", "6g", 0.0207, 0.3201, 0.1527]], "relaxed_in": "r²SCAN", "starting_structure": "a calculated one from the Alexandria database"}, "values": {"electron_mass_mₑ": 0.7, "electron_masses_by_direction_mₑ": {"in the ab plane": 0.81, "along c": 0.56}, "electron_density_of_states_mass_mₑ": 0.7, "effective_density_of_conduction_states_at_300_K_per_cm3": 1.5e+19, "conduction_bottom_at": "A", "distance_to_the_next_conduction_band_eV": 1.68, "hole_mass_mₑ": 4.4, "hole_masses_by_direction_mₑ": {"in the ab plane": 3.2, "along c": 15}, "hole_density_of_states_mass_mₑ": 7.9, "effective_density_of_valence_states_at_300_K_per_cm3": 5.6e+20, "valence_top_at": "near k = (0.65, −0.35, 0.26)", "distance_to_the_next_valence_band_eV": 2.56}, "ground_state": {"method": "r²SCAN", "program": "dft", "energy_above_hull_meV_per_atom": 122, "magnetic_order": "none"}, "run_times": {"this_property": ["r²SCAN single point with band energies, 3 runs (12 atoms, 48 k-points): from 5 s (bands at 1 k-point) to 23 s (bands at 68 k-points) on 4 vCPUs (Intel Xeon), summing to 46 s.", "r²SCAN single point with band energies, 3 runs (12 atoms, 48 k-points): from 10 s to 12 s (both of those: bands at 320 k-points) on 16 vCPUs (Intel Xeon), summing to 33 s.", "BoltzTraP2, band interpolation and Boltzmann transport (12 atoms, 2 bands, 365 irreducible k-points): 6 s on 4 vCPUs (AMD EPYC).", "Together these used 12 vCPU-minutes."]}}